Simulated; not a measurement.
{"subject": "Diffusion of F along the Σ17 (410)[001] symmetric tilt boundary of Cu (fcc)", "series": ["Solutes and the host's own atoms diffusing along the Σ17 (410)[001] symmetric tilt boundary of Cu (fcc), in which the moving element changes", "Diffusion of F along grain boundaries of Cu (fcc), in which the boundary changes", "Diffusion of F along the Σ17 (410)[001] symmetric tilt boundary of metals, in which the host changes"], "method": "Plane-wave PAW r²SCAN, at a cutoff of 570 eV, with no spin–orbit coupling, zero-point energy, tunnelling or entropy. The periodic cell has 162 sites and one defect, 9.1 Å from its images. Its size is fixed, as are the atoms at its second boundary, 12.0 Å away. The perfect crystal's cell has 108 sites, and meshes that are about as dense. A learned potential proposed the defect's forms and the hops between them, some of several atoms at once, within about 4.5 Å of the boundary. An optimiser of ours then relaxed on r²SCAN's forces the forms that might be lowest, and the forms and saddles of the lowest routes, aiming at 0.03 eV/Å, on 4 k-points and with a Gaussian smearing of 0.25 eV. Those runs had no spin. It passed by those of the host's hops that the potential, corrected by the case's DFT results, put about 0.3 eV or more under their route's top. Hops in which atoms pass from site to site in a ring round the cell were left out. Each relaxed hop was traced from end to end, in steps that move no atom by more than about 1 Å, so a short one may have no points but its ends and its top. No frequencies were calculated. Each energy is a single point on 32 k-points, with a search for lower electronic states, extrapolated from a smearing of 0.15 eV. There the program solves a few k-points and interpolates to the rest, and the search's trials take a coarser mesh. The other methods are such single points on r²SCAN's deciding structures, on 32 k-points, scaled to their own volume of Cu: PBEsol (510 eV, lengths × 0.9964) and RPBE (510 eV, lengths × 1.0269). Lengths, charges and moments are r²SCAN's. A route is a chain of hops that carries F on without end, at least partly along the named direction, and its migration barrier is its highest point over that defect's lowest form. A guest and its vacancy or extra atom travel together, within about half the cell's width, so routes on which they part are left out. Each activation energy counts from the lowest state in its own cell, so where the boundary binds the mover it can have a higher one than the crystal and still carry more. An activation energy adds the cost of forming that defect from the lowest state of F in the same cell, with the host's atoms taken from or given to the perfect crystal.", "known_errors": "In random cases without a gap, a second search, twice as hard and on another potential, changed the easiest direction's value by 0.03 eV on average (2% of the mean value), and by over 0.1 eV in 4 of 32, and the other direction's by 0.02 eV on average (1% of the mean value), and by over 0.1 eV in 3 of 32. In tests, mostly of metals' grain boundaries, a new search in a cell of about twice the area changed the easiest direction's value by 0.15 eV on average (8% of the mean value), and by over 0.1 eV in 7 of 12, and the other direction's by 0.13 eV on average (6% of the mean value), and by over 0.1 eV in 3 of 11. One ordered boundary or interface at 0 K isn't a real one, which is more disordered and has many routes.", "lab_check": "This sort missed its lab check, of activation energies in metals. Differences between guests in one metal were off by 0.41 eV, or 148% of their measured size. Differences between metals' self-diffusion were off by 0.50 eV, or 54% of their measured size. Most guests' measurements are of the triple product, which includes segregation, and were compared with the route's top over the guest in the perfect crystal. The median of three of our higher-energy boundaries stood for a polycrystal. Each was taken in its easiest direction, though a real polycrystal needs the harder ones too.", "clean_boundary": {"method": "r²SCAN", "crystal": "fcc", "sigma": 17, "disorientation_deg": 28.07, "energy_J_m2": 0.984, "excess_volume_A": 0.25, "work_of_separation_J_m2": 2.79, "roomiest_hole_radius_A": 2.03, "roomiest_hole_radius_in_the_bulk_A": 1.79, "repeat_in_coincidence_cells": 1, "found_by": "A search of 1,750 trials on interatomic potentials, ranked by the learned PET-MAD, varied the grains' slide, the boundary's number of atoms and its repeat, at the crystal's composition. r²SCAN relaxed the lowest candidates, and this is the lowest of those that ended soundly, or the simplest that ties with it."}, "in_the_perfect_crystal": [{"defect": "F on a site", "searched": {"PET-MAD": {"starts": 5, "forms": 1}, "r²SCAN": {"forms": 1}}, "forms": [{"form": "A", "F": {"neighbours_A": {"Cu": [2.23, 2.36, 2.4, 2.41, 2.45, 2.55, 2.61, 2.7, 2.73, 2.75, 2.78, 2.89]}, "next_atom_beyond_those_A": 3.32, "Voronoi_volume_A3": 11.7, "from_the_nearest_Cu_site_A": 0.36, "Bader_charge_e": -0.75}, "over_the_lowest_form_eV": {"r²SCAN": 0.0}}], "lowest_form_over_the_lowest_state_of_F_here_eV": {"r²SCAN": 0.0, "PBEsol": 0.0, "RPBE": 0.0}}, {"defect": "F in place of Cu, with one Cu vacancy", "searched": {"PET-MAD": {"starts": 20, "forms": 7, "paths": 67}, "r²SCAN": {"forms": 2, "paths": 1, "further_tops_looked_at": 2}}, "forms": [{"form": "A", "F": {"neighbours_A": {"Cu": [2.17, 2.17, 2.18, 2.18]}, "next_atom_beyond_those_A": 2.86, "Voronoi_volume_A3": 13.8, "from_the_nearest_Cu_site_A": 1.26, "Bader_charge_e": -0.76}, "emptiest_Cu_site_before_it_was_emptied": {"neighbours_A": {"Cu": [2.53, 2.53, 2.53, 2.53, 2.53, 2.53, 2.53, 2.53, 2.53, 2.53, 2.53, 2.53]}, "next_atom_beyond_those_A": 3.58, "Voronoi_volume_A3": 11.4}, "nearest_atom_to_that_site_now_A": 1.27, "F_to_that_A": 1.27, "over_the_lowest_form_eV": {"r²SCAN": 0.0}}, {"form": "B", "F": {"neighbours_A": {"Cu": [2.22, 2.24, 2.35, 2.46, 2.48, 2.57, 2.65, 2.69, 2.7]}, "next_atom_beyond_those_A": 2.8, "Voronoi_volume_A3": 11.7, "from_the_nearest_Cu_site_A": 0.42, "Bader_charge_e": -0.76}, "emptiest_Cu_site_before_it_was_emptied": {"neighbours_A": {"Cu": [2.53, 2.53, 2.53, 2.53, 2.53, 2.53, 2.53, 2.53, 2.53, 2.53, 2.53, 2.53]}, "next_atom_beyond_those_A": 3.58, "Voronoi_volume_A3": 11.4}, "nearest_atom_to_that_site_now_A": 2.46, "F_to_that_A": 4.62, "over_the_lowest_form_eV": {"r²SCAN": 0.69}}], "lowest_form_over_the_lowest_state_of_F_here_eV": {"r²SCAN": 0.45, "PBEsol": 0.59, "RPBE": 0.4}, "main_hops": [{"hop": 1, "between_forms": ["A", "B"], "atoms_that_move_A": [["Cu", 2.44], ["F", 1.36]], "F_at_the_top": {"neighbours_A": {"Cu": [2.08, 2.16, 2.25, 2.45, 2.47, 2.63]}, "next_atom_beyond_those_A": 2.83, "Voronoi_volume_A3": 12.4, "Bader_charge_e": -0.76}, "top_over_its_two_ends_eV": {"r²SCAN": [1.04, 0.35]}, "top_over_the_lowest_form_eV": {"r²SCAN": 1.04}}], "lowest_route_in_any_direction": {"hops_in_a_repeat": 6, "repeat_A": 2.53, "highest_hop": 1, "migration_barrier_eV": {"r²SCAN": 1.04, "PBEsol": 1.06, "RPBE": 0.91}}}, {"defect": "F as an interstitial", "searched": {"PET-MAD": {"starts": 23, "forms": 2, "paths": 8}, "r²SCAN": {"forms": 2, "paths": 1}}, "forms": [{"form": "A", "F": {"neighbours_A": {"Cu": [2.05, 2.06, 2.06, 2.06, 2.06, 2.06]}, "next_atom_beyond_those_A": 3.12, "Voronoi_volume_A3": 8.6, "Bader_charge_e": -0.8}, "over_the_lowest_form_eV": {"r²SCAN": 0.0}}, {"form": "B", "F": {"neighbours_A": {"Cu": [1.92, 1.92, 1.93, 1.93]}, "next_atom_beyond_those_A": 2.99, "Voronoi_volume_A3": 9.8, "Bader_charge_e": -0.76}, "over_the_lowest_form_eV": {"r²SCAN": 0.01}}], "lowest_form_over_the_lowest_state_of_F_here_eV": {"r²SCAN": 0.9, "PBEsol": 1.0, "RPBE": 0.87}, "main_hops": [{"hop": 1, "between_forms": ["B", "A"], "atoms_that_move_A": [["F", 1.56]], "F_at_the_top": {"neighbours_A": {"Cu": [1.91, 1.92, 1.92]}, "next_atom_beyond_those_A": 2.33, "Voronoi_volume_A3": 9.3, "Bader_charge_e": -0.78}, "top_over_its_two_ends_eV": {"r²SCAN": [0.2, 0.21]}, "top_over_the_lowest_form_eV": {"r²SCAN": 0.21}}], "lowest_route_in_any_direction": {"hops_in_a_repeat": 2, "repeat_A": 2.53, "highest_hop": 1, "migration_barrier_eV": {"r²SCAN": 0.21, "PBEsol": 0.21, "RPBE": 0.16}}}], "at_the_boundary": [{"defect": "F on a site", "searched": {"PET-MAD": {"starts": 28, "forms": 12}, "r²SCAN": {"forms": 2}}, "forms": [{"form": "A", "F": {"height_A": 0.84, "neighbours_A": {"Cu": [2.06, 2.11, 2.11, 2.25]}, "next_atom_beyond_those_A": 2.83, "Voronoi_volume_A3": 12.7, "from_the_nearest_Cu_site_A": 0.95, "Bader_charge_e": -0.77}, "over_the_lowest_form_eV": {"r²SCAN": 0.0}}], "lowest_form_over_the_lowest_state_of_F_here_eV": {"r²SCAN": 0.0, "PBEsol": 0.0, "RPBE": 0.0}}, {"defect": "F in place of Cu, with one Cu vacancy", "searched": {"PET-MAD": {"starts": 256, "forms": 189, "paths": 423}, "r²SCAN": {"forms": 12, "paths": 13, "further_tops_looked_at": 16}}, "forms": [{"form": "A", "F": {"height_A": 0.71, "neighbours_A": {"Cu": [1.95, 2.09, 2.1]}, "next_atom_beyond_those_A": 2.57, "Voronoi_volume_A3": 13.1, "from_the_nearest_Cu_site_A": 1.01, "Bader_charge_e": -0.77}, "emptiest_Cu_site_before_it_was_emptied": {"height_A": 0.0, "neighbours_A": {"Cu": [2.37, 2.37, 2.38, 2.38, 2.38, 2.38, 2.43, 2.43, 2.54, 2.54]}, "next_atom_beyond_those_A": 3.29, "Voronoi_volume_A3": 10.8}, "nearest_atom_to_that_site_now_A": 1.42, "F_to_that_A": 1.42, "over_the_lowest_form_eV": {"r²SCAN": 0.0}}, {"form": "B", "F": {"height_A": 0.86, "neighbours_A": {"Cu": [2.01, 2.13, 2.18, 2.21, 2.55]}, "next_atom_beyond_those_A": 2.99, "Voronoi_volume_A3": 12.2, "from_the_nearest_Cu_site_A": 0.88, "Bader_charge_e": -0.78}, "emptiest_Cu_site_before_it_was_emptied": {"height_A": 0.0, "neighbours_A": {"Cu": [2.37, 2.37, 2.38, 2.38, 2.38, 2.38, 2.43, 2.43, 2.54, 2.54]}, "next_atom_beyond_those_A": 3.29, "Voronoi_volume_A3": 10.8}, "nearest_atom_to_that_site_now_A": 2.12, "F_to_that_A": 2.85, "over_the_lowest_form_eV": {"r²SCAN": 0.03}}, {"form": "C", "F": {"height_A": 0.86, "neighbours_A": {"Cu": [2.08, 2.1, 2.11, 2.17]}, "next_atom_beyond_those_A": 2.72, "Voronoi_volume_A3": 12.9, "from_the_nearest_Cu_site_A": 1.06, "Bader_charge_e": -0.77}, "emptiest_Cu_site_before_it_was_emptied": {"height_A": 1.15, "neighbours_A": {"Cu": [2.31, 2.37, 2.43, 2.43, 2.43, 2.48, 2.55, 2.55, 2.65, 2.65]}, "next_atom_beyond_those_A": 3.39, "Voronoi_volume_A3": 11.9}, "nearest_atom_to_that_site_now_A": 2.05, "F_to_that_A": 2.77, "over_the_lowest_form_eV": {"r²SCAN": 0.31}}, {"form": "D", "F": {"height_A": 0.88, "neighbours_A": {"Cu": [2.05, 2.11, 2.13, 2.14]}, "next_atom_beyond_those_A": 2.81, "Voronoi_volume_A3": 12.1, "from_the_nearest_Cu_site_A": 1.1, "Bader_charge_e": -0.77}, "emptiest_Cu_site_before_it_was_emptied": {"height_A": 1.53, "neighbours_A": {"Cu": [2.38, 2.38, 2.48, 2.48, 2.48, 2.52, 2.55, 2.55, 2.59, 2.59, 2.65]}, "next_atom_beyond_those_A": 3.06, "Voronoi_volume_A3": 11.8}, "nearest_atom_to_that_site_now_A": 1.63, "F_to_that_A": 3.64, "host_atoms_well_off_their_sites": 2, "over_the_lowest_form_eV": {"r²SCAN": 0.41}}, {"form": "E", "F": {"height_A": 1.24, "neighbours_A": {"Cu": [2.21, 2.22, 2.28, 2.29, 2.33, 2.33]}, "next_atom_beyond_those_A": 2.83, "Voronoi_volume_A3": 12.1, "from_the_nearest_Cu_site_A": 0.98, "Bader_charge_e": -0.77}, "emptiest_Cu_site_before_it_was_emptied": {"height_A": 0.0, "neighbours_A": {"Cu": [2.37, 2.37, 2.38, 2.38, 2.38, 2.38, 2.43, 2.43, 2.54, 2.54]}, "next_atom_beyond_those_A": 3.29, "Voronoi_volume_A3": 10.8}, "nearest_atom_to_that_site_now_A": 1.94, "F_to_that_A": 4.39, "over_the_lowest_form_eV": {"r²SCAN": 0.7}}, {"form": "F", "F": {"height_A": 0.01, "neighbours_A": {"Cu": [2.09, 2.1, 2.16, 2.19, 2.21]}, "next_atom_beyond_those_A": 2.9, "Voronoi_volume_A3": 11.5, "from_the_nearest_Cu_site_A": 1.03, "Bader_charge_e": -0.78}, "emptiest_Cu_site_before_it_was_emptied": {"height_A": 0.0, "neighbours_A": {"Cu": [2.37, 2.37, 2.38, 2.38, 2.38, 2.38, 2.43, 2.43, 2.54, 2.54]}, "next_atom_beyond_those_A": 3.29, "Voronoi_volume_A3": 10.8}, "nearest_atom_to_that_site_now_A": 2.18, "F_to_that_A": 4.49, "host_atoms_well_off_their_sites": 1, "over_the_lowest_form_eV": {"r²SCAN": 0.82}}], "lowest_form_over_the_lowest_state_of_F_here_eV": {"r²SCAN": 0.22, "PBEsol": 0.22, "RPBE": 0.16}, "main_hops": [{"hop": 1, "between_forms": ["B", "D"], "atoms_that_move_A": [["Cu", 1.8], ["Cu", 1.76], ["Cu", 0.82]], "Cu_at_the_top": {"height_A": 0.77, "neighbours_A": {"Cu": [2.39, 2.4, 2.43, 2.47, 2.5, 2.52, 2.54]}, "next_atom_beyond_those_A": 2.81, "Voronoi_volume_A3": 13.3, "Bader_charge_e": 0.06}, "top_over_its_two_ends_eV": {"r²SCAN": [0.57, 0.19]}, "top_over_the_lowest_form_eV": {"r²SCAN": 0.6}}, {"hop": 2, "between_forms": ["D", "C"], "atoms_that_move_A": [["Cu", 1.79], ["F", 1.74]], "F_at_the_top": {"height_A": 0.87, "neighbours_A": {"Cu": [2.06, 2.08, 2.13, 2.16]}, "next_atom_beyond_those_A": 2.81, "Voronoi_volume_A3": 12.3, "Bader_charge_e": -0.77}, "top_over_its_two_ends_eV": {"r²SCAN": [0.22, 0.32]}, "top_over_the_lowest_form_eV": {"r²SCAN": 0.63}}, {"hop": 3, "between_forms": ["one that isn't listed", "one that isn't listed"], "atoms_that_move_A": [["Cu", 2.0], ["F", 1.51]], "F_at_the_top": {"height_A": 1.36, "neighbours_A": {"Cu": [2.07, 2.11, 2.18]}, "next_atom_beyond_those_A": 2.46, "Voronoi_volume_A3": 13.2, "Bader_charge_e": -0.77}, "top_over_the_lowest_form_eV": {"r²SCAN": 1.11}}, {"hop": 4, "between_forms": ["one that isn't listed", "one that isn't listed"], "atoms_that_move_A": [["Cu", 2.11], ["F", 0.9]], "F_at_the_top": {"height_A": 1.82, "neighbours_A": {"Cu": [2.11, 2.19, 2.23]}, "next_atom_beyond_those_A": 2.53, "Voronoi_volume_A3": 12.6, "Bader_charge_e": -0.76}, "top_over_the_lowest_form_eV": {"r²SCAN": 1.12}}, {"hop": 5, "between_forms": ["one that isn't listed", "E"], "atoms_that_move_A": [["Cu", 2.52], ["F", 1.23]], "F_at_the_top": {"height_A": 0.98, "neighbours_A": {"Cu": [1.98, 2.01, 2.02, 2.18]}, "next_atom_beyond_those_A": 2.59, "Voronoi_volume_A3": 10.6, "Bader_charge_e": -0.78}, "top_over_the_lowest_form_eV": {"r²SCAN": 1.13}}, {"hop": 6, "between_forms": ["F", "E"], "atoms_that_move_A": [["Cu", 2.05], ["F", 1.31], ["Cu", 1.02]], "F_at_the_top": {"height_A": 1.01, "neighbours_A": {"Cu": [2.05, 2.06, 2.09, 2.1]}, "next_atom_beyond_those_A": 2.57, "Voronoi_volume_A3": 10.7, "Bader_charge_e": -0.78}, "top_over_its_two_ends_eV": {"r²SCAN": [0.33, 0.45]}, "top_over_the_lowest_form_eV": {"r²SCAN": 1.15}}], "lowest_route_along_[001]": {"hops_in_a_repeat": 6, "repeat_A": {"[001]": 3.58, "[1-40]": 0.0}, "highest_hop": 2, "migration_barrier_eV": {"r²SCAN": 0.63, "PBEsol": 0.66, "RPBE": 0.57}}, "lowest_route_along_[1-40]": {"hops_in_a_repeat": 15, "repeat_A": {"[001]": 1.79, "[1-40]": 7.37}, "highest_hop": 6, "migration_barrier_eV": {"r²SCAN": 1.15, "PBEsol": 1.16, "RPBE": 1.03}}}, {"defect": "F as an interstitial", "searched": {"PET-MAD": {"starts": 81, "forms": 20, "paths": 224}, "r²SCAN": {"forms": 8, "paths": 11, "further_tops_looked_at": 54}}, "forms": [{"form": "A", "F": {"height_A": 0.87, "neighbours_A": {"Cu": [2.07, 2.09, 2.14, 2.22]}, "next_atom_beyond_those_A": 2.73, "Voronoi_volume_A3": 12.4, "Bader_charge_e": -0.77}, "host_atoms_well_off_their_sites": 1, "over_the_lowest_form_eV": {"r²SCAN": 0.0}}, {"form": "B", "F": {"height_A": 0.73, "neighbours_A": {"Cu": [1.96, 2.13, 2.13, 2.13]}, "next_atom_beyond_those_A": 2.53, "Voronoi_volume_A3": 11.2, "Bader_charge_e": -0.77}, "over_the_lowest_form_eV": {"r²SCAN": 0.22}}, {"form": "C", "F": {"height_A": 0.79, "neighbours_A": {"Cu": [1.98, 2.1, 2.11]}, "next_atom_beyond_those_A": 2.33, "Voronoi_volume_A3": 11.4, "Bader_charge_e": -0.77}, "over_the_lowest_form_eV": {"r²SCAN": 0.23}}, {"form": "D", "F": {"height_A": 1.21, "neighbours_A": {"Cu": [1.97, 2.15, 2.23, 2.27, 2.31, 2.52, 2.55]}, "next_atom_beyond_those_A": 2.84, "Voronoi_volume_A3": 10.7, "Bader_charge_e": -0.78}, "host_atoms_well_off_their_sites": 1, "over_the_lowest_form_eV": {"r²SCAN": 0.28}}, {"form": "E", "F": {"height_A": 0.57, "neighbours_A": {"Cu": [1.99, 2.05, 2.07, 2.08]}, "next_atom_beyond_those_A": 2.54, "Voronoi_volume_A3": 10.7, "Bader_charge_e": -0.78}, "over_the_lowest_form_eV": {"r²SCAN": 0.28}}, {"form": "F", "F": {"height_A": 0.91, "neighbours_A": {"Cu": [1.96, 2.03, 2.08, 2.14]}, "next_atom_beyond_those_A": 2.54, "Voronoi_volume_A3": 10.8, "Bader_charge_e": -0.78}, "over_the_lowest_form_eV": {"r²SCAN": 0.29}}, {"form": "G", "F": {"height_A": 1.86, "neighbours_A": {"Cu": [2.13, 2.14, 2.16, 2.32, 2.41, 2.58, 2.63, 2.71, 2.73]}, "next_atom_beyond_those_A": 3.06, "Voronoi_volume_A3": 10.9, "Bader_charge_e": -0.77}, "host_atoms_well_off_their_sites": 3, "over_the_lowest_form_eV": {"r²SCAN": 0.67}}, {"form": "H", "F": {"height_A": 1.88, "neighbours_A": {"Cu": [2.09, 2.18, 2.21, 2.3, 2.42, 2.57, 2.62, 2.68, 2.72, 2.72]}, "next_atom_beyond_those_A": 3.1, "Voronoi_volume_A3": 10.7, "Bader_charge_e": -0.77}, "host_atoms_well_off_their_sites": 1, "over_the_lowest_form_eV": {"r²SCAN": 0.74}}], "lowest_form_over_the_lowest_state_of_F_here_eV": {"r²SCAN": 0.1, "PBEsol": 0.08, "RPBE": 0.12}, "main_hops": [{"hop": 1, "between_forms": ["C", "B"], "atoms_that_move_A": [["Cu", 0.4]], "Cu_at_the_top": {"height_A": 1.06, "neighbours_A": {"F": [2.11], "Cu": [2.31, 2.36, 2.39, 2.44, 2.47, 2.49, 2.63]}, "next_atom_beyond_those_A": 2.78, "Voronoi_volume_A3": 11.6, "Bader_charge_e": 0.13}, "top": "Its higher end, as no barrier was found between the two.", "top_over_its_two_ends_eV": {"r²SCAN": [0.0, 0.01]}, "top_over_the_lowest_form_eV": {"r²SCAN": 0.23}}, {"hop": 2, "between_forms": ["A", "D"], "atoms_that_move_A": [["Cu", 1.79], ["F", 1.4]], "F_at_the_top": {"height_A": 1.21, "neighbours_A": {"Cu": [1.97, 2.15, 2.23, 2.27, 2.31, 2.52, 2.55]}, "next_atom_beyond_those_A": 2.84, "Voronoi_volume_A3": 10.7, "Bader_charge_e": -0.78}, "top": "Its higher end, as no barrier was found between the two.", "top_over_its_two_ends_eV": {"r²SCAN": [0.28, 0.0]}, "top_over_the_lowest_form_eV": {"r²SCAN": 0.28}}, {"hop": 3, "between_forms": ["E", "F"], "atoms_that_move_A": [["F", 0.82]], "F_at_the_top": {"height_A": 0.83, "neighbours_A": {"Cu": [1.95, 2.01, 2.07, 2.29, 2.35]}, "next_atom_beyond_those_A": 2.72, "Voronoi_volume_A3": 10.9, "Bader_charge_e": -0.78}, "top_over_its_two_ends_eV": {"r²SCAN": [0.02, 0.01]}, "top_over_the_lowest_form_eV": {"r²SCAN": 0.3}}, {"hop": 4, "between_forms": ["E", "F"], "atoms_that_move_A": [["F", 2.28], ["Cu", 1.01], ["Cu", 0.8]], "F_at_the_top": {"height_A": 0.82, "neighbours_A": {"Cu": [1.95, 2.01, 2.08, 2.27, 2.37]}, "next_atom_beyond_those_A": 2.71, "Voronoi_volume_A3": 10.9, "Bader_charge_e": -0.78}, "top_over_its_two_ends_eV": {"r²SCAN": [0.02, 0.01]}, "top_over_the_lowest_form_eV": {"r²SCAN": 0.3}}, {"hop": 5, "between_forms": ["C", "E"], "atoms_that_move_A": [["F", 2.0]], "F_at_the_top": {"height_A": 0.9, "neighbours_A": {"Cu": [1.94, 2.03, 2.08]}, "next_atom_beyond_those_A": 2.35, "Voronoi_volume_A3": 11.0, "Bader_charge_e": -0.78}, "top_over_its_two_ends_eV": {"r²SCAN": [0.08, 0.04]}, "top_over_the_lowest_form_eV": {"r²SCAN": 0.31}}, {"hop": 6, "between_forms": ["G", "H"], "atoms_that_move_A": [["Cu", 1.47], ["Cu", 1.17]], "Cu_at_the_top": {"height_A": 0.73, "neighbours_A": {"Cu": [2.3, 2.33, 2.34, 2.36, 2.43, 2.47, 2.55, 2.61, 2.85]}, "next_atom_beyond_those_A": 2.93, "Voronoi_volume_A3": 11.9, "Bader_charge_e": -0.04}, "top_over_its_two_ends_eV": {"r²SCAN": [0.15, 0.08]}, "top_over_the_lowest_form_eV": {"r²SCAN": 0.82}}, {"hop": 7, "between_forms": ["A", "G"], "atoms_that_move_A": [["F", 2.95], ["Cu", 1.82], ["Cu", 1.03]], "F_at_the_top": {"height_A": 1.72, "neighbours_A": {"Cu": [1.96, 1.99, 2.06, 2.22]}, "next_atom_beyond_those_A": 2.66, "Voronoi_volume_A3": 11.4, "Bader_charge_e": -0.77}, "top_over_its_two_ends_eV": {"r²SCAN": [1.03, 0.36]}, "top_over_the_lowest_form_eV": {"r²SCAN": 1.03}}, {"hop": 8, "between_forms": ["D", "H"], "atoms_that_move_A": [["F", 3.93], ["Cu", 1.71]], "F_at_the_top": {"height_A": 1.36, "neighbours_A": {"Cu": [1.93, 1.99, 2.08, 2.1]}, "next_atom_beyond_those_A": 2.44, "Voronoi_volume_A3": 10.1, "Bader_charge_e": -0.78}, "top_over_its_two_ends_eV": {"r²SCAN": [1.08, 0.62]}, "top_over_the_lowest_form_eV": {"r²SCAN": 1.36}}], "lowest_route_along_[001]": {"hops_in_a_repeat": 12, "repeat_A": {"[001]": 7.15, "[1-40]": 0.0}, "highest_hop": 5, "migration_barrier_eV": {"r²SCAN": 0.31, "PBEsol": 0.33, "RPBE": 0.27}}, "lowest_route_along_[1-40]": {"hops_in_a_repeat": 4, "repeat_A": {"[001]": 1.79, "[1-40]": 7.37}, "highest_hop": 8, "migration_barrier_eV": {"r²SCAN": 1.36, "PBEsol": 1.42, "RPBE": 1.18}}}], "result": {"in the perfect crystal": {"carried_in_r²SCAN_by": "F as an interstitial", "activation_energy_eV": {"r²SCAN": 1.11, "PBEsol": 1.21, "RPBE": 1.04}}, "along [001]": {"carried_in_r²SCAN_by": "F as an interstitial", "activation_energy_eV": {"r²SCAN": 0.42, "PBEsol": 0.41, "RPBE": 0.39}}, "along [1-40]": {"carried_in_r²SCAN_by": "F in place of Cu, with one Cu vacancy", "activation_energy_eV": {"r²SCAN": 1.37, "PBEsol": 1.38, "RPBE": 1.19}}, "segregation_energy_eV_negative_if_bound": {"r²SCAN": -1.17, "PBEsol": -1.08, "RPBE": -1.0}, "easiest_top_over_the_lowest_state_in_the_perfect_crystal_eV": {"r²SCAN": -0.76, "PBEsol": -0.67, "RPBE": -0.61}, "easiest_direction_less_the_perfect_crystal_eV": {"r²SCAN": -0.69, "PBEsol": -0.8, "RPBE": -0.65}, "agreement": "The methods agree on the sign. In r²SCAN, PBEsol and RPBE the activation energy is lower along the boundary. They span 0.15 eV, or 19% of the largest.", "with_the_segregation_energy_counted": {"about": "That difference plus the segregation energy is the change in the activation energy of the flux of F, while it's dilute and in equilibrium with the perfect crystal. A strongly bound one soon fills its sites, and then gains less.", "easiest_direction_less_the_perfect_crystal_eV": {"r²SCAN": -1.86, "PBEsol": -1.88, "RPBE": -1.64}, "agreement": "The methods agree on the sign. In r²SCAN, PBEsol and RPBE that flux has a lower activation energy along the boundary. They span 0.24 eV, or 13% of the largest."}, "log10_rates": {"about": "The common logarithm of (kT/h) exp(−E/kT), per second, with that activation energy as E. The prefactor is assumed, and entropies and correlation are left out, so it may be off by a few powers of ten.", "at_100_C": {"easiest direction": {"r²SCAN": 7.2, "PBEsol": 7.4, "RPBE": 7.6, "spread": 0.4}, "perfect crystal": {"r²SCAN": -2.1, "PBEsol": -3.5, "RPBE": -1.2, "spread": 2.3}}, "at_400_C": {"easiest direction": {"r²SCAN": 10.0, "PBEsol": 10.1, "RPBE": 10.2, "spread": 0.2}, "perfect crystal": {"r²SCAN": 4.8, "PBEsol": 4.1, "RPBE": 5.4, "spread": 1.3}}}}, "structures": {"of": "F as an interstitial, at the boundary, relaxed in r²SCAN", "cell_A": [[5.3635, -7.3714, 0.0], [5.3635, 7.3714, 0.0], [0.0, 0.0, 23.923]], "boundary_at_z_A": 11.96, "symbols": "Cu Cu Cu Cu Cu Cu Cu Cu Cu Cu Cu Cu Cu Cu Cu Cu Cu Cu Cu Cu Cu Cu Cu Cu Cu Cu Cu Cu Cu Cu Cu Cu Cu Cu Cu Cu Cu Cu Cu Cu Cu Cu Cu Cu Cu Cu Cu Cu Cu Cu Cu Cu Cu Cu Cu Cu Cu Cu Cu Cu Cu Cu Cu Cu Cu Cu Cu Cu Cu Cu Cu Cu Cu Cu Cu Cu Cu Cu Cu Cu Cu Cu Cu Cu Cu Cu Cu Cu Cu Cu Cu Cu Cu Cu Cu Cu Cu Cu Cu Cu Cu Cu Cu Cu Cu Cu Cu Cu Cu Cu Cu Cu Cu Cu Cu Cu Cu Cu Cu Cu Cu Cu Cu Cu Cu Cu Cu Cu Cu Cu Cu Cu Cu Cu Cu Cu Cu Cu Cu Cu Cu Cu Cu Cu Cu Cu Cu Cu Cu Cu Cu Cu Cu Cu Cu Cu Cu Cu Cu Cu Cu Cu F", "lowest_form_A": [[1.79, 3.15, 0.0], [0.0, 5.0, 0.0], [1.79, 6.81, 0.0], [0.0, 1.58, 1.15], [0.0, 7.17, 1.53], [1.79, 5.32, 1.85], [1.79, 5.32, 22.07], [0.0, 7.17, 22.39], [0.0, 1.58, 22.77], [5.36, 3.15, 0.0], [3.58, 5.0, 0.0], [5.36, 6.81, 0.0], [3.58, 1.58, 1.15], [3.58, 7.17, 1.53], [5.36, 5.32, 1.85], [5.36, 5.32, 22.07], [3.58, 7.17, 22.39], [3.58, 1.58, 22.77], [8.94, 3.15, 0.0], [7.15, 5.0, 0.0], [8.94, 6.81, 0.0], [7.15, 1.58, 1.15], [7.15, 7.17, 1.53], [8.94, 5.32, 1.85], [8.94, 5.32, 22.07], [7.15, 7.17, 22.39], [7.15, 1.58, 22.77], [0.0, 3.72, 2.18], [1.79, 2.03, 2.72], [0.0, 0.21, 3.2], [0.02, 5.84, 3.61], [1.81, 4.14, 4.01], [0.02, 2.44, 4.42], [1.81, 0.69, 4.86], [1.81, 6.31, 5.35], [0.04, 4.58, 5.76], [1.82, 2.88, 6.18], [0.04, 1.17, 6.58], [0.02, 6.77, 7.06], [1.83, 5.04, 7.55], [0.06, 3.33, 7.96], [1.84, 1.66, 8.36], [1.8, 7.23, 8.78], [-0.03, 5.47, 9.21], [1.92, 3.81, 9.8], [0.08, 2.15, 10.14], [1.82, 0.31, 10.41], [3.49, 5.96, 11.61], [-0.18, 3.99, 12.39], [1.74, 2.25, 12.04], [-0.05, 0.49, 11.94], [1.69, 5.69, 13.1], [1.75, 0.12, 13.5], [-0.05, 1.92, 13.87], [1.75, 3.55, 14.23], [-0.04, 5.28, 14.74], [1.76, 7.06, 15.19], [1.76, 1.46, 15.62], [-0.03, 3.17, 16.03], [1.77, 4.89, 16.43], [-0.01, 6.65, 16.9], [-0.02, 1.03, 17.34], [1.77, 2.76, 17.76], [-0.01, 4.49, 18.17], [1.78, 6.22, 18.59], [1.78, 0.61, 19.05], [-0.01, 2.37, 19.5], [1.78, 4.09, 19.91], [-0.01, 5.79, 20.32], [-0.0, 0.17, 20.73], [1.78, 1.99, 21.2], [-0.0, 3.7, 21.74], [3.58, 3.72, 2.19], [5.37, 2.02, 2.73], [3.58, 0.21, 3.2], [3.58, 5.84, 3.61], [5.37, 4.15, 4.02], [3.59, 2.44, 4.42], [5.37, 0.68, 4.89], [5.38, 6.32, 5.34], [3.59, 4.59, 5.77], [5.36, 2.86, 6.17], [3.59, 1.15, 6.6], [3.6, 6.79, 7.06], [5.38, 5.02, 7.48], [3.6, 3.34, 7.96], [5.36, 1.6, 8.34], [5.45, 7.25, 8.72], [3.68, 5.52, 9.22], [5.38, 3.7, 9.75], [3.59, 2.12, 10.18], [5.31, 0.28, 10.4], [5.71, 5.78, 10.79], [3.63, 3.78, 12.4], [5.47, 2.26, 11.98], [3.58, 0.55, 11.99], [5.38, 5.68, 13.13], [5.38, 0.13, 13.49], [3.57, 1.89, 13.94], [5.4, 3.55, 14.22], [3.54, 5.25, 14.67], [5.34, 7.09, 15.19], [5.37, 1.46, 15.62], [3.57, 3.18, 16.03], [5.34, 4.9, 16.42], [3.56, 6.64, 16.87], [3.57, 1.03, 17.34], [5.36, 2.77, 17.76], [3.56, 4.49, 18.17], [5.35, 6.22, 18.59], [5.36, 0.61, 19.05], [3.57, 2.37, 19.5], [5.36, 4.09, 19.92], [3.57, 5.79, 20.32], [3.57, 0.17, 20.73], [5.36, 1.99, 21.19], [3.57, 3.7, 21.74], [7.15, 3.72, 2.19], [8.94, 2.02, 2.73], [7.16, 0.21, 3.2], [7.16, 5.84, 3.61], [8.95, 4.15, 4.01], [7.16, 2.44, 4.43], [8.95, 0.69, 4.89], [8.97, 6.31, 5.34], [7.17, 4.59, 5.77], [8.97, 2.88, 6.14], [7.16, 1.14, 6.59], [7.19, 6.8, 7.01], [9.0, 4.99, 7.48], [7.15, 3.28, 7.9], [8.98, 1.66, 8.24], [8.94, 7.23, 8.74], [7.22, 5.41, 9.06], [8.93, 3.67, 9.76], [7.13, 2.07, 10.09], [9.0, 0.46, 10.24], [8.79, 5.81, 10.82], [7.21, 4.13, 12.13], [8.89, 2.28, 11.97], [7.2, 0.43, 11.86], [8.91, 5.76, 13.15], [8.9, 0.12, 13.55], [7.16, 1.9, 13.83], [8.88, 3.58, 14.21], [7.14, 5.3, 14.75], [8.93, 7.09, 15.21], [8.91, 1.46, 15.62], [7.14, 3.17, 16.02], [8.92, 4.9, 16.45], [7.13, 6.65, 16.89], [7.14, 1.02, 17.34], [8.93, 2.76, 17.77], [7.13, 4.49, 18.17], [8.93, 6.23, 18.6], [8.93, 0.6, 19.04], [7.14, 2.36, 19.5], [8.93, 4.09, 19.91], [7.14, 5.8, 20.32], [7.15, 0.17, 20.73], [8.94, 1.99, 21.19], [7.15, 3.7, 21.74], [0.94, 5.14, 11.09]], "top_of_the_easiest_route_A": [[1.79, 3.15, 0.0], [0.0, 5.0, 0.0], [1.79, 6.81, 0.0], [0.0, 1.58, 1.15], [0.0, 7.17, 1.53], [1.79, 5.32, 1.85], [1.79, 5.32, 22.07], [0.0, 7.17, 22.39], [0.0, 1.58, 22.77], [5.36, 3.15, 0.0], [3.58, 5.0, 0.0], [5.36, 6.81, 0.0], [3.58, 1.58, 1.15], [3.58, 7.17, 1.53], [5.36, 5.32, 1.85], [5.36, 5.32, 22.07], [3.58, 7.17, 22.39], [3.58, 1.58, 22.77], [8.94, 3.15, 0.0], [7.15, 5.0, 0.0], [8.94, 6.81, 0.0], [7.15, 1.58, 1.15], [7.15, 7.17, 1.53], [8.94, 5.32, 1.85], [8.94, 5.32, 22.07], [7.15, 7.17, 22.39], [7.15, 1.58, 22.77], [-0.0, 3.71, 2.18], [1.78, 2.01, 2.72], [-0.01, 0.19, 3.19], [0.0, 5.81, 3.59], [1.78, 4.11, 4.0], [-0.01, 2.4, 4.42], [1.78, 0.65, 4.86], [1.79, 6.25, 5.32], [0.0, 4.54, 5.74], [1.79, 2.81, 6.15], [-0.01, 1.08, 6.58], [0.0, 6.71, 7.02], [1.8, 4.94, 7.5], [0.0, 3.24, 7.88], [1.79, 1.54, 8.3], [1.79, 7.13, 8.76], [-0.0, 5.4, 9.12], [1.82, 3.62, 9.7], [-0.01, 1.96, 9.99], [1.78, 0.25, 10.39], [1.78, 5.74, 10.83], [0.28, 4.17, 12.68], [1.84, 2.35, 11.97], [0.01, 0.6, 11.96], [1.97, 5.81, 13.17], [1.79, 0.18, 13.51], [0.05, 2.01, 13.89], [1.92, 3.65, 14.29], [0.06, 5.39, 14.78], [1.82, 7.19, 15.21], [1.82, 1.52, 15.62], [0.03, 3.25, 16.02], [1.82, 4.97, 16.47], [0.02, 6.72, 16.9], [0.02, 1.1, 17.35], [1.81, 2.82, 17.77], [0.01, 4.54, 18.17], [1.8, 6.28, 18.61], [1.8, 0.65, 19.05], [0.01, 2.4, 19.51], [1.8, 4.12, 19.91], [0.0, 5.82, 20.32], [0.01, 0.19, 20.73], [1.79, 2.01, 21.2], [0.0, 3.71, 21.74], [3.57, 3.71, 2.18], [5.36, 2.0, 2.72], [3.57, 0.19, 3.18], [3.57, 5.81, 3.6], [5.35, 4.11, 4.0], [3.57, 2.39, 4.4], [5.36, 0.64, 4.86], [5.35, 6.26, 5.32], [3.56, 4.52, 5.74], [5.35, 2.8, 6.14], [3.58, 1.08, 6.57], [3.56, 6.69, 7.04], [5.33, 4.95, 7.47], [3.6, 3.22, 7.91], [5.36, 1.51, 8.33], [5.35, 7.14, 8.71], [3.6, 5.34, 9.25], [5.4, 3.65, 9.76], [3.6, 2.03, 10.1], [5.35, 0.15, 10.43], [5.46, 5.79, 10.82], [3.62, 4.2, 11.84], [5.36, 2.32, 11.96], [3.58, 0.54, 11.97], [5.28, 5.82, 13.13], [5.39, 0.16, 13.5], [3.61, 1.98, 13.85], [5.33, 3.66, 14.18], [3.63, 5.4, 14.83], [5.39, 7.18, 15.21], [5.38, 1.53, 15.6], [3.62, 3.23, 16.04], [5.4, 4.96, 16.46], [3.6, 6.74, 16.92], [3.6, 1.08, 17.35], [5.38, 2.81, 17.77], [3.6, 4.54, 18.18], [5.38, 6.27, 18.6], [5.37, 0.64, 19.06], [3.58, 2.4, 19.51], [5.37, 4.12, 19.92], [3.58, 5.82, 20.33], [3.58, 0.19, 20.73], [5.37, 2.01, 21.2], [3.58, 3.71, 21.74], [7.15, 3.71, 2.18], [8.94, 2.01, 2.72], [7.15, 0.19, 3.19], [7.14, 5.81, 3.6], [8.93, 4.11, 4.01], [7.15, 2.39, 4.42], [8.93, 0.64, 4.88], [8.94, 6.27, 5.31], [7.13, 4.54, 5.74], [8.93, 2.81, 6.16], [7.14, 1.06, 6.58], [7.14, 6.73, 7.0], [8.93, 4.98, 7.43], [7.09, 3.22, 7.86], [8.91, 1.49, 8.3], [8.93, 7.16, 8.72], [7.1, 5.39, 9.09], [8.8, 3.61, 9.47], [7.14, 1.98, 10.09], [8.96, 0.17, 10.43], [8.7, 5.83, 10.79], [7.03, 4.2, 12.25], [8.87, 2.3, 12.01], [7.16, 0.52, 11.96], [8.94, 5.8, 13.17], [8.96, 0.26, 13.54], [7.14, 2.04, 13.83], [8.95, 3.64, 14.22], [7.13, 5.34, 14.7], [8.96, 7.16, 15.21], [8.96, 1.55, 15.63], [7.15, 3.24, 16.02], [8.95, 4.96, 16.42], [7.17, 6.7, 16.89], [7.16, 1.1, 17.36], [8.95, 2.82, 17.76], [7.17, 4.53, 18.18], [8.95, 6.26, 18.6], [8.95, 0.66, 19.06], [7.16, 2.4, 19.52], [8.95, 4.12, 19.92], [7.16, 5.82, 20.32], [7.16, 0.19, 20.74], [8.94, 2.01, 21.21], [7.15, 3.71, 21.74], [-0.8, 4.17, 11.06]]}, "run_times": ["search for forms and paths on the learned potential PET-MAD, 30 runs (107 to 163 atoms): 2 to 1,420 s each on 8 vCPUs (AMD EPYC, Intel Xeon).", "search for forms and paths on the learned potential PET-MAD, 2 runs (161 to 163 atoms): 2,748 to 5,028 s each on 16 vCPUs (AMD EPYC).", "force constants on the learned potential PET-MAD, from which DFT's optimiser starts, 23 runs (161 to 163 atoms): 49 to 184 s each on 8 vCPUs (AMD EPYC, Intel Xeon).", "r²SCAN relaxations of forms, paths and saddles in the DFT code, 34 runs (161 to 163 atoms): 11 to 162 s each on one H100.", "r²SCAN single point, with a search for lower electronic states, in the DFT code, 35 runs (107 to 163 atoms): 37 to 79 s each on one H100.", "PBEsol stresses of the perfect crystal, for its lattice, in the DFT code (1 atoms): 4 s on 16 vCPUs (AMD EPYC).", "PBEsol single point, with a search for lower electronic states, in the DFT code, 17 runs (107 to 163 atoms): 23 to 46 s each on one H100.", "RPBE stresses of the perfect crystal, for its lattice, in the DFT code (1 atoms): 5 s on 16 vCPUs (AMD EPYC).", "RPBE single point, with a search for lower electronic states, in the DFT code, 17 runs (107 to 163 atoms): 25 to 62 s each on one H100.", "r²SCAN relaxations of forms, paths and saddles in the DFT code (161 atoms): 907 s on 16 vCPUs (Intel Xeon 6975P-C).", "PBEsol single point, with a search for lower electronic states, in the DFT code, 2 runs (108 to 162 atoms): 281 to 619 s each on 16 vCPUs (AMD EPYC, Intel Xeon).", "RPBE single point, with a search for lower electronic states, in the DFT code, 2 runs (108 to 162 atoms): 298 to 680 s each on 16 vCPUs (AMD EPYC).", "r²SCAN relaxations of forms, paths and saddles in the DFT code, 7 runs (107 to 109 atoms): 217 to 659 s each on 8 vCPUs (AMD EPYC 9755, Intel Xeon).", "r²SCAN single point, with a search for lower electronic states, in the DFT code (108 atoms): 474 s on 16 vCPUs (AMD EPYC)."]}